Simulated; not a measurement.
{"formula": "TiOCl", "space_group": "Pmmn", "property": "electric field gradients and quadrupole couplings", "method": {"name": "r²SCAN+U+rVV10 (U = 1.4 eV on Ti)", "program": "dft", "known_error": "In our tests on 74 crystals, none a known magnet or with a U, 83 quadrupole couplings lay typically 10% from the measured ones, but small ones can be far off, and in four salts with nearly degenerate d orbitals Fe's Mössbauer splittings were mostly 1.6 to 3 times too large."}, "notes": ["The gradients are for atoms at rest. Vzz is the tensor's principal value of largest size. A coupling is the size of eQVzz/h, for the isotope's tabulated quadrupole moment Q (Stone, IAEA, INDC(NDS)-0833, 2021).", "The gradients are those of the magnetic state, whose order, uneven filling of the orbitals or slight distortion can give a site a gradient or an asymmetry that the structure's symmetry forbids. Where it makes a site's atoms differ, the largest is given. An NQR line leaves out the hyperfine field of that order, which would split it.", "The remaining notes are on the crystal's structure and ground state.", "r²SCAN+U+rVV10 can choose the wrong magnetic order, or give one to a crystal that really has none.", "A U can give moments to a compound with one d electron that really has none, as it does the metal SrVO₃, and VO₂, whose ions really pair."], "caution": "Some of these results are doubtful; see the notes after them.", "values": {"sites": {"Ti": {"Vzz_1e21_V_per_m2": 1.94, "asymmetry": 0.96, "isotope": "49Ti", "quadrupole_coupling_size_MHz": 11.6, "highest_NQR_line_MHz": 2.24}, "O": {"Vzz_1e21_V_per_m2": -1.7, "asymmetry": 0.24, "isotope": "17O", "quadrupole_coupling_size_MHz": 1.05, "highest_NQR_line_MHz": 0.313}, "Cl": {"Vzz_1e21_V_per_m2": -3.86, "asymmetry": 0.31, "Vzz_axis": "along b", "isotope": "35Cl", "quadrupole_coupling_size_MHz": 7.63, "highest_NQR_line_MHz": 3.87}}}, "structure": {"origin_choice": 2, "cell": {"a": 3.414, "b": 3.774, "c": 7.973}, "sites": [["Ti", "2a", 0.25, 0.25, 0.1204], ["O", "2b", 0.25, 0.75, 0.0549], ["Cl", "2b", 0.25, 0.75, 0.6654]], "relaxed_in": "r²SCAN+U+rVV10 (U = 1.4 eV on Ti)", "starting_structure": "a measured one from the Crystallography Open Database"}, "ground_state": {"method": "r²SCAN+U+rVV10", "program": "dft", "energy_above_hull_meV_per_atom": 0, "magnetic_order": "antiferromagnetic"}, "notes_on_the_results": {"notes": ["By Löwdin's projections, Cl's p orbital along the axis of Vzz holds 1.88 electrons, and the two across it 1.79 each on average. These counts move charge from anions to cations, so they compare only between sites with like neighbours, and to about 0.03 electron. In our tests an imbalance of under 0.2 electron followed the gradient poorly.", "Where the asymmetry is near 1, Vzz's sign and axis say little.", "The remaining notes are on the crystal's structure and ground state.", "The electrons with a U may settle in several states, and this is the lowest that a search found in this cell."]}, "run_times": {"this_property": ["r²SCAN+U+rVV10 single point with electric field gradients (12 atoms, 180 k-points, spin-polarised): 24 s on 16 vCPUs (AMD EPYC).", "r²SCAN+U+rVV10 single point (12 atoms, 180 k-points, spin-polarised): 19 s on 16 vCPUs (AMD EPYC).", "Together these used 11 vCPU-minutes."]}}